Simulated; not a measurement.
{"conductor": "Co (fcc)", "space_group": "Fm-3m (225)", "shape": "a free-standing (111) film", "atoms_in_the_bare_cut's_repeat": "Co4", "nominal_thickness_nm_at_PBEsol's_lattice": 0.8, "series": ["The (111) films of Co (fcc)", "Conductors' bare films of about 0.7 nm in thickness"], "about": "The ballistic conductance counts the channels that are open along the current, with the atoms at rest. It's the most that this perfect periodic structure could pass, with ideal contacts, and isn't a resistivity: a real line conducts far less once it's longer than a mean free path, and roughness can scatter its surface's states most.", "method": "Plane-wave PAW DFT in VASP, in PBEsol, r²SCAN and RPBE, at 450 eV, with the datasets Co, about 15 Å of vacuum and no dipole correction. The structure is PBEsol's, and in r²SCAN and RPBE it's scaled evenly to that method's own bulk volume, without being relaxed again. The self-consistent run, which gives the work function, has a Gaussian smearing of 0.06 eV, and k-points that span 60 Å or more. In its fixed potential we took the bands and their slopes at 1412 k-points in PBEsol, on a mesh that is 3 times as fine near the Fermi level. Our own script then continued each level linearly across its cell of that mesh, found the chemical potential at 300 K, and averaged the number of open channels over the electrons' energies. The bulk's values are calculated likewise, along the same direction. The nominal thickness is that of a layer that holds the conductor's atoms at the bulk's mean volume for an atom. The excess energy is at 0 K, over as much of the bulk crystal as its atoms make. 1 fΩ m² is 10⁻¹⁵ Ω m², and one quantum is 77.5 µS.", "structure_found_by": "It's a flat cut through the crystal. It keeps PBEsol's bulk lattice along its plane, in the shortest repeat. PBEsol relaxed all its atoms, both as cut and from a shaken start with no symmetry. The shaken one ended no lower, to within 4 meV, so PBEsol then relaxed the other. Longer repeats and other packings weren't searched, so it needn't be the lowest form, and a real film might reconstruct or break up. PBEsol's relaxation has 0.1 eV of smearing, and k-points that span 40 Å or more. With those it also tried a start with parallel moments and one with mixed signs. As in the bulk, it was relaxed with moments, and the lowest state was kept. The other methods start from its moments. Each method's final run also started from larger moments, whose state is taken, with no further relaxation, if it's over 3 meV lower. Another magnetic order may be lower still.", "tests": "Our sums gave free electrons' exact conductance within 1% in one, two and three dimensions, but they can miscount at a node or a small gap, usually upwards, unless the mesh there is very fine. Several metals' bulk conductances are within about 1% of those that a second code, our DFT code, gave by another method, and CoSi's and CuAl2's within 3%. A finer mesh moved most tested bulks' by at most about 1%. In seven films, of Cu, Ru, Mo, NiAl, MoP, CoSi and NbAs, a cutoff of 600 eV, 5 Å more vacuum, denser k-points or a finer mesh for the bands moved r²SCAN's conductance by at most 1.1%, its excess energy by 0.4% and its work function by 0.03 eV (0.7%). ", "lab_check": "The conductance hasn't been checked against measurements. The work functions missed our check, on 24 clean faces of ten elements, in films of 1.5 nm or more, against Derry, Kern and Worth's recommended values (as arXiv:1902.07811 quotes them). On average r²SCAN's were 0.28 eV (5.9%) off, PBEsol's 0.20 eV (4.2%) and RPBE's 0.41 eV (8.7%), mostly too low, where our mark was 5%. Their changes between faces were 38 to 43% off, against a mark of 35%, though about 89% had the right sign.", "doubts": ["Some of these results are doubtful; see the notes after them."], "results": {"PBEsol": {"ballistic_conductance_along": {"[10-1]": {"in_quanta_of_2e2_over_h_per_nm_of_width": 13.2, "per_area_of_the_cross_section_per_fOhm_m2": 1.28, "the_bulk's_per_fOhm_m2": 1.66, "over_the_bulk's": 0.772, "quanta_with_the_chemical_potential_shifted_by_eV": {"-0.2": 12.9, "-0.1": 12.6, "+0.1": 14.4, "+0.2": 15.8}, "percent_in_the_up_spin": 43, "conductivity_over_the_bulk's_if_all_states_had_one_lifetime": 0.897}, "[1-21]": {"in_quanta_of_2e2_over_h_per_nm_of_width": 12.7, "per_area_of_the_cross_section_per_fOhm_m2": 1.23, "the_bulk's_per_fOhm_m2": 1.68, "over_the_bulk's": 0.736, "quanta_with_the_chemical_potential_shifted_by_eV": {"-0.2": 12.5, "-0.1": 12.1, "+0.1": 13.8, "+0.2": 15.1}, "percent_in_the_up_spin": 41, "conductivity_over_the_bulk's_if_all_states_had_one_lifetime": 0.897}}, "density_of_states_at_the_chemical_potential_per_eV_and_atom_of_the_conductor": 0.678, "the_bulk's_density_of_states": 1.17, "work_function_eV": 5.12, "excess_energy_eV_per_atom": 0.392, "excess_energy_per_nominal_surface_J_m2": 2.42, "moments_in_the_atoms'_spheres_muB": {"least": 1.63, "most": 1.7, "sum": 6.66}}, "r²SCAN": {"lengths_scaled_by": 1.0144, "ballistic_conductance_along": {"[10-1]": {"in_quanta_of_2e2_over_h_per_nm_of_width": 13.2, "per_area_of_the_cross_section_per_fOhm_m2": 1.26, "the_bulk's_per_fOhm_m2": 1.3, "over_the_bulk's": 0.972, "quanta_with_the_chemical_potential_shifted_by_eV": {"-0.2": 12.2, "-0.1": 13.4, "+0.1": 12.7, "+0.2": 12.2}, "percent_in_the_up_spin": 46, "conductivity_over_the_bulk's_if_all_states_had_one_lifetime": 0.908}, "[1-21]": {"in_quanta_of_2e2_over_h_per_nm_of_width": 12.5, "per_area_of_the_cross_section_per_fOhm_m2": 1.2, "the_bulk's_per_fOhm_m2": 1.27, "over_the_bulk's": 0.944, "quanta_with_the_chemical_potential_shifted_by_eV": {"-0.2": 11.8, "-0.1": 12.8, "+0.1": 11.9, "+0.2": 11.4}, "percent_in_the_up_spin": 45, "conductivity_over_the_bulk's_if_all_states_had_one_lifetime": 0.908}}, "density_of_states_at_the_chemical_potential_per_eV_and_atom_of_the_conductor": 0.708, "the_bulk's_density_of_states": 0.623, "work_function_eV": 5.1, "excess_energy_eV_per_atom": 0.397, "excess_energy_per_nominal_surface_J_m2": 2.38, "moments_in_the_atoms'_spheres_muB": {"least": 1.88, "most": 1.9, "sum": 7.56}}, "RPBE": {"lengths_scaled_by": 1.0254, "ballistic_conductance_along": {"[10-1]": {"in_quanta_of_2e2_over_h_per_nm_of_width": 12.3, "per_area_of_the_cross_section_per_fOhm_m2": 1.16, "the_bulk's_per_fOhm_m2": 1.59, "over_the_bulk's": 0.729, "quanta_with_the_chemical_potential_shifted_by_eV": {"-0.2": 13.5, "-0.1": 12.7, "+0.1": 13.2, "+0.2": 14.4}, "percent_in_the_up_spin": 46, "conductivity_over_the_bulk's_if_all_states_had_one_lifetime": 0.878}, "[1-21]": {"in_quanta_of_2e2_over_h_per_nm_of_width": 11.8, "per_area_of_the_cross_section_per_fOhm_m2": 1.11, "the_bulk's_per_fOhm_m2": 1.6, "over_the_bulk's": 0.696, "quanta_with_the_chemical_potential_shifted_by_eV": {"-0.2": 13.0, "-0.1": 12.2, "+0.1": 12.6, "+0.2": 13.7}, "percent_in_the_up_spin": 44, "conductivity_over_the_bulk's_if_all_states_had_one_lifetime": 0.878}}, "density_of_states_at_the_chemical_potential_per_eV_and_atom_of_the_conductor": 0.595, "the_bulk's_density_of_states": 1.24, "work_function_eV": 4.78, "excess_energy_eV_per_atom": 0.308, "excess_energy_per_nominal_surface_J_m2": 1.81, "moments_in_the_atoms'_spheres_muB": {"least": 1.7, "most": 1.74, "sum": 6.88}}}, "agreement_on_the_conductance_per_area": {"[10-1]": {"range_across_methods_as_percent_of_their_mean": 10, "it_is": "within 3% of the bulk's in at least one method"}, "[1-21]": {"range_across_methods_as_percent_of_their_mean": 10, "it_is": "below the bulk's in every method"}}, "inside_the_film": {"about": "In PBEsol. The shares of the conductance along [10-1] weigh each state by its projections on the atoms' spheres, which favour d orbitals.", "layers": 4, "spacings_of_the_top_layers_in_the_bulk_and_here_A": [[1.999, 1.927], [1.999, 2.057], [1.999, 1.927]], "percent_of_the_conductance_by_layer_from_the_top": [["Co", 26.4], ["Co", 23.6], ["Co", 23.6], ["Co", 26.4]]}, "structure_in_PBEsol": {"repeat_A": [[2.4482, 0.0, 0.0], [1.2241, 2.1202, 0.0]], "currents'_directions": {"[10-1]": [1.0, 0.0, 0.0], "[1-21]": [0.0, -1.0, 0.0]}, "atoms_A": [["Co", 0.0, 0.0, 7.544], ["Co", 2.448, 1.413, 9.472], ["Co", 1.224, 0.707, 11.528], ["Co", 0.0, 0.0, 13.456]], "their_moments_muB": [1.71, 1.64, 1.64, 1.71]}, "notes_on_the_results": {"doubts": ["A start with moments didn't settle or gave no result, so a lower magnetic state may be missed."]}, "run_times": ["PBEsol relaxation of a bulk crystal, in VASP, 2 runs (1 atoms): 10 to 25 s each on 16 vCPUs (AMD EPYC).", "PBEsol bands of a bulk crystal, in VASP (1 atoms): 62 s on 16 vCPUs (AMD EPYC).", "r²SCAN relaxation of a bulk crystal, in VASP, 2 runs (1 atoms): 33 to 88 s each on 16 vCPUs (AMD EPYC, Intel Xeon).", "r²SCAN bands of a bulk crystal, in VASP (1 atoms): 615 s on 16 vCPUs (Intel Xeon).", "RPBE relaxation of a bulk crystal, in VASP, 2 runs (1 atoms): 8 to 26 s each on 16 vCPUs (AMD EPYC, Intel Xeon).", "RPBE bands of a bulk crystal, in VASP (1 atoms): 93 s on 16 vCPUs (AMD EPYC).", "PBEsol relaxation of a film, in VASP, 3 runs (4 atoms): 64 to 113 s each on 16 vCPUs (AMD EPYC, Intel Xeon).", "PBEsol single point of a film, in VASP, 4 runs (4 atoms): 38 to 1,163 s each on 16 vCPUs (AMD EPYC, Intel Xeon).", "PBEsol bands of a film, in VASP (4 atoms): 500 s on 16 vCPUs (AMD EPYC).", "PBEsol single point of a bulk crystal, in VASP (1 atoms): 74 s on 16 vCPUs (AMD EPYC).", "r²SCAN bands of a film, in VASP (4 atoms): 2,526 s on 16 vCPUs (Intel Xeon).", "r²SCAN single point of a film, in VASP (4 atoms): 369 s on 16 vCPUs (Intel Xeon).", "r²SCAN single point of a bulk crystal, in VASP (1 atoms): 215 s on 16 vCPUs (AMD EPYC).", "RPBE bands of a film, in VASP (4 atoms): 1,024 s on 16 vCPUs (Intel Xeon).", "RPBE single point of a film, in VASP (4 atoms): 78 s on 16 vCPUs (Intel Xeon).", "RPBE single point of a bulk crystal, in VASP (1 atoms): 97 s on 16 vCPUs (AMD EPYC)."]}